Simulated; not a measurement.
{"formula": "Zr2Al3", "space_group": "Fdd2", "property": "surface energy and work function", "of": {"face": "(0 1 0)", "terminations": ["Al, with Zr at 0.73 Å beneath it as cut", "Zr, with Al at 0.88 Å beneath it as cut"]}, "method": {"name": "r²SCAN on a slab", "program": "dft", "known_error": "In our r²SCAN tests, work functions were 0.2 eV too low on average and up to 0.7 (37 faces of 16 crystals), and five elements' mean surface energies within 21% of measurement; compounds' are untested."}, "notes": ["The surface stress is rough: in our test on one face of a metal, it went from 0.8 to 1.9 N/m with the mesh and the thickness.", "The cut breaks 26.2 Zr–Al (2.88 to 3.20 Å), 7.5 Al–Al (2.64 to 2.69 Å) and 7.5 Zr–Zr (3.41 Å) bonds per nm², for the two new faces together.", "The slab's two sides differ, so its energy and stress are their means, and any pair of numbers is in the order of the terminations.", "The slab is bare and stoichiometric. A learned potential (PET-OMat) chose its cut and starting positions, from which r²SCAN relaxed it, with its middle held. A reconstruction may have been missed, and no other thickness was tried."], "structure": {"cell": {"a": 9.59, "b": 13.942, "c": 5.569}, "sites": [["Zr", "16b", 0.0688, 0.1973, 0], ["Al", "8a", 0, 0, 0.1404], ["Al", "16b", 0.069, 0.1156, 0.5076]], "relaxed_in": "r²SCAN", "starting_structure": "a calculated one from the Materials Project", "slab": {"atoms": 20, "thickness_A": 13.9, "surface_cell": {"a": 5.54, "b": 5.54, "gamma": 119.7}}}, "values": {"mean_surface_energy_J_per_m2": 2.1, "work_function_eV": [4.24, 3.12], "mean_tensile_surface_stress_averaged_over_directions_N_per_m": 1.5, "outer_atoms_move_out_from_slab_middle_A": [{"Al": -0.04}, {"Zr": -0.25}]}, "ground_state": {"method": "r²SCAN", "program": "dft", "energy_above_hull_meV_per_atom": 8, "magnetic_order": "none"}, "notes_on_the_results": {"notes": ["Another cut of this face gives 2.07 J/m²."]}, "run_times": {"this_property": ["The learned potential PET-OMat, first guess at the structure, which DFT may not use (10 atoms): 11 s on 4 vCPUs (AMD EPYC).", "The learned potential PET-OMat, screening and relaxations of candidate slabs, 4 runs (at most 112 atoms): from 29 s (1 face) to 3.4 min (12 faces) on 16 vCPUs (Intel Xeon), summing to 5.2 min.", "r²SCAN relaxation in a fixed cell (30 atoms, 35 k-points, cell with vacuum, 5 steps): 95 s on 4 vCPUs (AMD EPYC 9R45).", "r²SCAN relaxation in a fixed cell, 2 runs (cell with vacuum): 44 s (20 atoms, 49 k-points, 5 steps) and 64 s (30 atoms, 35 k-points, 6 steps) on 16 vCPUs (Intel Xeon).", "r²SCAN relaxation in a fixed cell, 2 runs (cell with vacuum): 5 s (30 atoms, 35 k-points, 5 steps) and 5 s (40 atoms, 28 k-points, 6 steps) on one H100 GPU.", "r²SCAN single point, 7 runs: from 2.0 min (10 atoms, 1,200 k-points) to 4.4 min (30 atoms, 80 k-points, cell with vacuum) on 4 vCPUs (Intel Xeon), summing to 23 min.", "r²SCAN single point, 2 runs: 27 s (10 atoms, 10×10×10 k-mesh) and 59 s (20 atoms, 100 k-points, cell with vacuum) on 16 vCPUs (Intel Xeon).", "Together these used 3.9 vCPU-hours and 10 s of an H100.", "These runs were for 5 cuts of its faces together."]}}